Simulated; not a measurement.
{"formula": "CeCmPo6", "space_group": "Amm2", "property": "band gap", "method": {"name": "HSE06, without phonons or spin–orbit coupling", "program": "dft", "known_error": "In our tests HSE06 left no gap in two magnets that are measured to have one of about 1 eV or more."}, "notes": ["The calculation keeps the crystal's symmetry, so it could miss a gap that needs orbitals or charges to order, or atoms to pair.", "The remaining notes are on the crystal's structure and ground state.", "One compound that might be among its lowest competing phases, Ce₁₀Po₁₉ (structure by analogy, space group P4_2/n, with 58 atoms in its primitive cell), went uncalculated, so the energy above the hull may be too low.", "Nearly all the compounds of Cm and Po from which the hull is built are copies of like elements' compounds, so a missing competing phase is likelier than usual.", "r²SCAN leaves the 4f electron of trivalent Ce at the Fermi level, which can make an insulator a metal. A partly filled 4f shell has several states in r²SCAN, and a calculation can end in one that is up to 0.1 eV per atom above the lowest.", "r²SCAN+rVV10 can give a metal moments that are too large, or that the real one lacks, and can choose the wrong order."], "caution": "Some of these results are doubtful; see the notes after them.", "values": {"band_gap_eV": 0.0}, "structure": {"cell": {"a": 4.534, "b": 4.535, "c": 26.67}, "sites": [["Ce", "2a", 0, 0, 0], ["Cm", "2b", 0.5, 0, 0.3396], ["Po", "2a", 0, 0, 0.2423], ["Po", "2a", 0, 0, 0.5982], ["Po", "2a", 0, 0, 0.8743], ["Po", "2b", 0.5, 0, 0.0984], ["Po", "2b", 0.5, 0, 0.4644], ["Po", "2b", 0.5, 0, 0.7426]], "relaxed_in": "r²SCAN+rVV10", "starting_structure": "a guess, made by putting other elements into another crystal's structure, with its cell estimated from like compounds, by learned potentials and a fit to DFT's volumes"}, "ground_state": {"method": "r²SCAN+rVV10", "program": "dft", "energy_above_hull_meV_per_atom": 0, "band_gap_eV": 0.0, "band_gap_with_spin_orbit_eV": 0.0, "magnetic_order": "antiferromagnetic"}, "notes_on_the_results": {"notes": ["HSE06's state is the lower of two that were found with the d or f orbitals filled differently, by 2 meV per atom."]}, "run_times": {"this_property": ["HSE06 single point with band energies, 2 runs (16 atoms, 24 k-points, bands at 9 k-points, spin-polarised): 34 to 35 min each on 32 vCPUs (Intel Xeon).", "PBEsol+U single point, 3 runs (16 atoms, 9 k-points, spin-polarised): 1.7 to 24 min each on 4 vCPUs (Intel Xeon), summing to 38 min.", "PBEsol+U search for the lowest filling of the orbitals (16 atoms, 9 k-points, spin-polarised, light settings): 6.0 min on 16 vCPUs (Intel Xeon).", "PBEsol+U single point, with its SCF unconverged (16 atoms, 9 k-points, spin-polarised): 3.0 min on 4 vCPUs (Intel Xeon).", "Together these used 41 vCPU-hours."]}}